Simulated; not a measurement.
{"material": "amorphous Ta₀.₉Hf₀.₁O₂.₄₅ on monolayer MoS₂", "family": "amorphous insulators on monolayer channels", "design": {"channel": "MoS2", "host": "Ta", "guest": "Hf", "share": 0.1, "nitrogen": 0}, "what": "one cell of amorphous Ta₀.₉Hf₀.₁O₂.₄₅", "formula": "Hf3Ta26O71", "method": "Quenched from the melt with the learned potential PET-MAD, which also gave the vibrations, and relaxed with its cell in r²SCAN (our DFT code). The gap with vibrations is from one snapshot, so its difference from the gap at rest is noisy. A gap is at Γ. It passes over one filled level for every 20 anions, and up to as many empty ones that are spread over fewer than ten atoms. The optical permittivity is from r²SCAN in VASP.", "check_against_measurements": {"summary": "This method failed its check, against 20 barriers for holes by photoemission on MoS₂ and WS₂ of one or more layers. A change of insulator was 1.31 eV off (root mean square), where 0.5 was allowed and predicting no change gives 1.28. The values were 1.0 eV off, and the worst, one each of TiO₂ and ZnO, 2.5 eV. Three changes of channel on silica were 0.95 eV off, against 0.57. Six conduction edges by internal photoemission were from 0.4 eV too low to 1.4 eV too high. These figures are from before hydrogen was tethered to the anions in the melt. The channel's gap, which the barrier for electrons subtracts, is unchecked, as are the density, the permittivity and the bonds.", "properties": {}}, "caveats": ["By our own rule, a cell is partly crystallised if its cations' strongest Bragg peak is over half a perfect crystal's. Glassy ones have 0.15 to 0.4 of it, and some lie between.", "The hybrid's gaps of these glasses can miss those of real films by about 2 eV either way. Silica's is 9.9 eV against a measured 8.9 (Afanas'ev and Stesmans, 2000)."], "quench_ps": 13.8, "partly_crystallised": false, "density_g_cm3": 7.277, "optical_permittivity_zz": 4.019, "gap_ev": {"r2scan": 3.802, "hse06": 4.866, "dielectric_dependent_pbe0": 5.622, "dielectric_dependent_pbe0_with_vibrations": 5.405}, "cations": {"Hf": {"anions_around": 6.333, "median_bond_angstrom": 2.107}, "Ta": {"anions_around": 5.577, "median_bond_angstrom": 1.947}}, "largest_force_left_ev_angstrom": 0.044, "structure_from_learned_potential": {"lattice_angstrom": [[11.351, 0.0, 0.0], [0.0, 11.351, 0.0], [0.0, 0.0, 11.351]], "sites_fractional": [["Hf", 0.9155, 0.8197, 0.9251], ["Ta", 0.7503, 0.969, 0.1619], ["Hf", 0.9526, 0.1294, 0.9599], ["Ta", 0.008, 0.3642, 0.7343], ["Ta", 0.3247, 0.8421, 0.6279], ["O", 0.6004, 0.992, 0.8088], ["O", 0.7949, 0.775, 0.4528], ["Ta", 0.5557, 0.4982, 0.3317], ["O", 0.7321, 0.9753, 0.5512], ["O", 0.4656, 0.172, 0.4571], ["O", 0.2588, 0.9312, 0.0195], ["O", 0.0311, 0.9702, 0.8971], ["O", 0.1775, 0.3464, 0.7442], ["Ta", 0.1957, 0.0011, 0.8646], ["O", 0.2982, 0.372, 0.1197], ["O", 0.4107, 0.8414, 0.1654], ["O", 0.776, 0.7149, 0.9634], ["O", 0.454, 0.8274, 0.9236], ["O", 0.232, 0.8702, 0.7743], ["O", 0.1238, 0.9527, 0.2033], ["O", 0.1394, 0.5553, 0.139], ["O", 0.9035, 0.6163, 0.2879], ["Ta", 0.1786, 0.5539, 0.5451], ["O", 0.0111, 0.2396, 0.6083], ["Ta", 0.8838, 0.9188, 0.4541], ["O", 0.5665, 0.708, 0.3284], ["Ta", 0.7349, 0.2975, 0.863], ["Ta", 0.6819, 0.5908, 0.0154], ["O", 0.7216, 0.1385, 0.1832], ["O", 0.6812, 0.5798, 0.1789], ["O", 0.4097, 0.7354, 0.7164], ["O", 0.166, 0.1437, 0.9734], ["O", 0.0416, 0.4931, 0.6074], ["O", 0.2085, 0.7066, 0.5906], ["O", 0.826, 0.8762, 0.7804], ["Ta", 0.7637, 0.2709, 0.2656], ["Ta", 0.2555, 0.4694, 0.2452], ["O", 0.2113, 0.1837, 0.2029], ["O", 0.417, 0.9918, 0.6501], ["O", 0.8297, 0.3609, 0.7426], ["Ta", 0.9726, 0.5033, 0.1908], ["O", 0.2495, 0.7022, 0.9986], ["O", 0.0862, 0.0826, 0.3907], ["O", 0.6187, 0.3643, 0.258], ["O", 0.4171, 0.1112, 0.0913], ["Ta", 0.2943, 0.2123, 0.0577], ["Ta", 0.74, 0.0028, 0.7253], ["Ta", 0.7471, 0.6827, 0.3241], ["O", 0.9586, 0.0054, 0.578], ["O", 0.1688, 0.0928, 0.7286], ["Ta", 0.443, 0.942, 0.0327], ["O", 0.0375, 0.7701, 0.0673], ["O", 0.8355, 0.9951, 0.3183], ["Ta", 0.363, 0.2997, 0.5021], ["O", 0.9802, 0.1536, 0.1336], ["O", 0.7, 0.445, 0.9386], ["O", 0.5782, 0.9629, 0.3607], ["O", 0.8515, 0.9669, 0.0336], ["O", 0.3547, 0.298, 0.9174], ["Ta", 0.331, 0.392, 0.7865], ["Ta", 0.1732, 0.919, 0.3613], ["O", 0.9087, 0.2446, 0.3434], ["O", 0.9456, 0.5541, 0.0396], ["O", 0.604, 0.9552, 0.0861], ["O", 0.8168, 0.1231, 0.8028], ["O", 0.6986, 0.5443, 0.4081], ["Ta", 0.4789, 0.1125, 0.7552], ["O", 0.232, 0.2035, 0.5231], ["Ta", 0.0997, 0.5986, 0.9492], ["O", 0.1708, 0.5488, 0.3829], ["O", 0.615, 0.1314, 0.6376], ["O", 0.3753, 0.0547, 0.8763], ["O", 0.8091, 0.2355, 0.9922], ["O", 0.2453, 0.5347, 0.868], ["O", 0.7546, 0.8095, 0.2087], ["O", 0.7016, 0.2075, 0.4162], ["O", 0.0789, 0.3726, 0.2496], ["O", 0.4037, 0.5429, 0.2591], ["O", 0.8474, 0.3945, 0.1833], ["Ta", 0.0579, 0.1995, 0.2658], ["Ta", 0.4601, 0.8493, 0.333], ["Hf", 0.3908, 0.6588, 0.8756], ["O", 0.0341, 0.7132, 0.8522], ["O", 0.5868, 0.2258, 0.8412], ["O", 0.2174, 0.7694, 0.2822], ["O", 0.3342, 0.965, 0.342], ["O", 0.0043, 0.2501, 0.8553], ["O", 0.1983, 0.9471, 0.5363], ["O", 0.0215, 0.8434, 0.4097], ["Ta", 0.6097, 0.0926, 0.4752], ["Ta", 0.1011, 0.1067, 0.5763], ["O", 0.4066, 0.2592, 0.6819], ["Ta", 0.1863, 0.8118, 0.1218], ["O", 0.0296, 0.4839, 0.8524], ["O", 0.3029, 0.4499, 0.5894], ["O", 0.4031, 0.799, 0.4796], ["O", 0.4483, 0.5082, 0.7929], ["O", 0.494, 0.4188, 0.4564], ["O", 0.5284, 0.6218, 0.9856], ["O", 0.2945, 0.3508, 0.3593]]}, "structure_after_r2scan": {"lattice_angstrom": [[11.172, 0.064, -0.233], [0.064, 11.341, -0.035], [-0.233, -0.035, 11.489]], "sites_fractional": [["Hf", 0.9192, 0.8225, 0.9203], ["Ta", 0.7591, 0.9738, 0.1572], ["Hf", 0.9603, 0.1306, 0.9589], ["Ta", 0.001, 0.3661, 0.7337], ["Ta", 0.3226, 0.8355, 0.628], ["O", 0.6055, 0.989, 0.8059], ["O", 0.7979, 0.7759, 0.4481], ["Ta", 0.5503, 0.5006, 0.349], ["O", 0.7368, 0.9786, 0.5459], ["O", 0.4613, 0.1751, 0.4592], ["O", 0.2568, 0.93, 0.0151], ["O", 0.0319, 0.9721, 0.8891], ["O", 0.1742, 0.3476, 0.7425], ["Ta", 0.1979, 0.0001, 0.8596], ["O", 0.2971, 0.3733, 0.1264], ["O", 0.4094, 0.8495, 0.1629], ["O", 0.7765, 0.7255, 0.9535], ["O", 0.4542, 0.8233, 0.9276], ["O", 0.229, 0.8689, 0.7715], ["O", 0.1254, 0.9467, 0.2022], ["O", 0.1316, 0.5527, 0.1364], ["O", 0.9074, 0.6179, 0.2914], ["Ta", 0.1663, 0.554, 0.5434], ["O", 0.0052, 0.2388, 0.6092], ["Ta", 0.8876, 0.9169, 0.4501], ["O", 0.5627, 0.703, 0.3273], ["Ta", 0.7378, 0.2956, 0.8591], ["Ta", 0.7021, 0.592, 0.0089], ["O", 0.7202, 0.1432, 0.1816], ["O", 0.6996, 0.5904, 0.17], ["O", 0.4093, 0.7307, 0.721], ["O", 0.1636, 0.1421, 0.9771], ["O", 0.0323, 0.4946, 0.6105], ["O", 0.2027, 0.7065, 0.5875], ["O", 0.8319, 0.8732, 0.7706], ["Ta", 0.7576, 0.2738, 0.2696], ["Ta", 0.2492, 0.4691, 0.2497], ["O", 0.2115, 0.183, 0.2071], ["O", 0.413, 0.9862, 0.654], ["O", 0.8231, 0.3599, 0.7354], ["Ta", 0.9631, 0.5049, 0.1884], ["O", 0.2577, 0.696, 0.0056], ["O", 0.0853, 0.0803, 0.3892], ["O", 0.6093, 0.3716, 0.2654], ["O", 0.4168, 0.1109, 0.0968], ["Ta", 0.2924, 0.2134, 0.0654], ["Ta", 0.7429, 0.0013, 0.7193], ["Ta", 0.746, 0.6831, 0.3174], ["O", 0.9644, 0.0018, 0.5757], ["O", 0.1728, 0.0961, 0.7271], ["Ta", 0.4457, 0.9443, 0.0288], ["O", 0.0474, 0.7672, 0.0628], ["O", 0.841, 0.9992, 0.3168], ["Ta", 0.3613, 0.3024, 0.5087], ["O", 0.9799, 0.1502, 0.1357], ["O", 0.7093, 0.4441, 0.9315], ["O", 0.5707, 0.958, 0.3649], ["O", 0.8593, 0.9658, 0.0321], ["O", 0.3507, 0.2956, 0.925], ["Ta", 0.3292, 0.3873, 0.7936], ["Ta", 0.1743, 0.9199, 0.3623], ["O", 0.9087, 0.2479, 0.3446], ["O", 0.9273, 0.5597, 0.0397], ["O", 0.6096, 0.9613, 0.0775], ["O", 0.8195, 0.1209, 0.7991], ["O", 0.7046, 0.5459, 0.4064], ["Ta", 0.4807, 0.1064, 0.7547], ["O", 0.2259, 0.2102, 0.5213], ["Ta", 0.1001, 0.5968, 0.9528], ["O", 0.1583, 0.5471, 0.382], ["O", 0.6097, 0.1249, 0.6355], ["O", 0.3799, 0.0507, 0.8784], ["O", 0.8131, 0.2322, 0.9895], ["O", 0.2456, 0.5329, 0.8724], ["O", 0.7506, 0.8181, 0.2111], ["O", 0.6987, 0.2043, 0.4149], ["O", 0.0751, 0.373, 0.2444], ["O", 0.3965, 0.546, 0.27], ["O", 0.8389, 0.3933, 0.1842], ["Ta", 0.0573, 0.201, 0.267], ["Ta", 0.4486, 0.8455, 0.3347], ["Hf", 0.3954, 0.6536, 0.8783], ["O", 0.035, 0.7095, 0.8517], ["O", 0.5873, 0.2241, 0.8394], ["O", 0.2408, 0.7728, 0.2856], ["O", 0.3352, 0.9732, 0.3477], ["O", 0.0026, 0.2515, 0.8526], ["O", 0.2006, 0.9472, 0.5353], ["O", 0.0262, 0.8392, 0.4039], ["Ta", 0.6073, 0.0899, 0.472], ["Ta", 0.1008, 0.1099, 0.5753], ["O", 0.4029, 0.258, 0.6853], ["Ta", 0.1999, 0.8123, 0.1218], ["O", 0.025, 0.4802, 0.8596], ["O", 0.2939, 0.4525, 0.5896], ["O", 0.4025, 0.7976, 0.4834], ["O", 0.4481, 0.5024, 0.7953], ["O", 0.4956, 0.4241, 0.4741], ["O", 0.543, 0.6188, 0.98], ["O", 0.2942, 0.3532, 0.3636]]}, "run_times": ["r²SCAN and HSE06 on the channel in our DFT code, 2 runs (3 to 12 atoms): 8 to 30 s each on 16 vCPUs (AMD EPYC, Intel Xeon).", "melt, quench and vibrations of the glass with PET-MAD, 6 runs (100 atoms): 1,590 to 1,985 s each on 4 vCPUs (AMD EPYC).", "r²SCAN relaxation of the glass in our DFT code, 6 runs (100 atoms): 165 to 435 s each on 16 vCPUs (AMD EPYC, Intel Xeon).", "levels of the glass in our DFT code, once with HSE06 and twice with dielectric-dependent PBE0, 6 runs (100 atoms): 236 to 501 s each on 16 vCPUs (AMD EPYC).", "melt and quench of the film with PET-MAD, 16 runs (119 atoms): 1,357 to 2,271 s each on 4 vCPUs (AMD EPYC, Intel Xeon).", "relaxation of the sheet on the film with PET-MAD and D3, 16 runs (155 atoms): 177 to 1,495 s each on 4 vCPUs (AMD EPYC, Intel Xeon).", "r²SCAN+rVV10 relaxation of the stack in our DFT code, 16 runs (155 atoms): 76 to 214 s each on 16 vCPUs (AMD EPYC, Intel Xeon)."]}